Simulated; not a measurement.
{"formula": "Cr2O3", "space_group": "R-3c", "property": "the optical frequencies, with the atoms that move in each", "method": {"name": "lattice dynamics at Γ, starting from the crystal as relaxed in PBE+U (U = 2.8 eV on Cr)", "program": "our DFT code", "run_in": "PBE+U", "as_run": ["Our DFT code calculated the vibrations at Γ by perturbation theory in PBE+U, for the relaxed crystal, in its magnetic order."], "in_general": "The harmonic frequencies at the zone centre of the primitive cell are calculated in the ground state's own method and magnetic order, for a metal or an insulator. They leave out the longitudinal shift, anharmonicity and the rest of the zone, so they can't show that a crystal is stable. Against 15 or more crystals' measurements, r²SCAN's and HSE06's highest frequency was typically 2 or 3% off, more if soft. Our DFT code gives the force constants, or VASP the forces on displaced atoms, from which our own scripts take them. The scripts impose the crystal's symmetry and the acoustic sum rule, and find the modes."}, "notes": ["Our DFT code calculated the vibrations at Γ by perturbation theory in PBE+U, for the relaxed crystal, in its magnetic order."], "values": {"lowest_optical_vibration_at_Γ_in_cm⁻¹": 246, "highest_vibration_at_Γ_without_the_longitudinal_shift_in_cm⁻¹": 637}, "structure": {"cell": {"a": 5.025, "c": 13.749}, "sites": [["Cr", "12c", 0, 0, 0.1522], ["O", "18e", 0.3042, 0, 0.25]], "relaxed_in": "PBE+U (U = 2.8 eV on Cr)", "starting_structure": "a measured one from the Crystallography Open Database"}, "notes_on_the_results": {"notes": ["Optical vibrations at Γ in cm⁻¹, each with the element that has the largest share of its kinetic energy: 246 (96% Cr), 287 (×2, 97% Cr), 291 (×2, 88% Cr), 292 (93% Cr), 339 (×2, 60% O), 380 (×2, 66% Cr), 393 (86% O), 410 (100% Cr), 424 (×2, 96% O), 439 (96% O), 492 (×2, 100% O), 497 (82% O), 508 (×2, 79% O), 511 (93% O), 568 (×2, 95% O), 579 (×2, 91% O), 591 (100% O), 637 (100% O). In a polar crystal these are the transverse frequencies.", "Each element's frequency in cm⁻¹, if one of its atoms moved in every primitive cell, all in step, with the other atoms held, as a root mean square over sites and directions: Cr 318 and O 485. The root mean square of all the frequencies at Γ, with the three acoustic ones as zero, is 426 cm⁻¹."]}, "run_times": {"this_calculation": ["Our DFT code, PBE+U DFPT Γ-point phonons with their ground state (10 atoms, 162 k-points, spin-polarised): 66 s on 16 vCPUs (Intel Xeon)."]}}